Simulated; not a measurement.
{"formula": "VRh3Al2", "space_group": "P4/mmm", "property": "magnetocrystalline anisotropy and orbital moments", "method": {"name": "r²SCAN with spin–orbit coupling, in the projected form, by second variation, summed by tetrahedra", "program": "dft", "known_error": "On 20 ferromagnetic metals in our tests, given their measured structures and orders, it had the measured easy direction for 16 and the anisotropy constant within a factor of two for 10, but another order can reverse its sign. r²SCAN has no unique form for spins that can tilt. On 60 random magnets with small cells, in the DFT code but with smearing, older PAW data and coarser k-meshes, the spin–orbit part in its multicollinear form, which we trust less, differed from the projected form's by a median of 21%, and had the other sign for 6. In the projected form, second variation came within 10% of self-consistent runs for 56 of the 58 of those that had both."}, "notes": ["In the calculated order, spins are opposed in half of the V–V pairs at 2.88 Å and in half at 4.08 Å. The real crystal's pattern can be another.", "The anisotropy is for 0 K, and includes the dipolar energy. We haven't tested the orbital moments against measurements.", "The remaining notes are on the crystal's structure and ground state.", "r²SCAN can give a metal moments that are too large, or that the real one lacks, and can choose the wrong order."], "caution": "The crystal's structure or ground state is in some doubt; see the notes after the results.", "structure": {"cell": {"a": 2.882, "c": 9.668}, "sites": [["V", "1a", 0, 0, 0], ["Rh", "1d", 0.5, 0.5, 0.5], ["Rh", "2h", 0.5, 0.5, 0.1793], ["Al", "2g", 0, 0, 0.3386]], "relaxed_in": "r²SCAN", "starting_structure": "a calculated one from the Alexandria database"}, "values": {"anisotropy_constant_MJ_per_m3": 0.16, "anisotropy_energy_meV_per_magnetic_atom": 0.078, "easy_axis": "[1 −1 0]", "hard_axis": "c", "direction_is_clear_of_the_k_point_error": true, "orbital_moments_μB": {"spins along [1 −1 0]": {"V": -0.005}, "spins along [110]": {"V": -0.007}}}, "ground_state": {"method": "r²SCAN", "program": "dft", "energy_above_hull_meV_per_atom": 24, "magnetic_order": "antiferromagnetic"}, "notes_on_the_results": {"notes": ["Spin–orbit coupling is added to the collinear state by second variation. In r²SCAN the spin moments within atomic spheres are V ±1.16 μB.", "The easiest direction is [1 −1 0]. Spins along [110] cost 0.078 meV per magnetic atom more, and along c, the hardest, 0.093. The barrier between the first two is K = 0.155 MJ/m³, to within about 0.014 from the k-points and how they are summed. The order has less symmetry than the crystal, and this is for the domain whose spins are reversed by the shortest step along [1 −1 0] and kept by that along [110].", "In meV per magnetic atom, the energy along [110] less that along [1 −1 0] is made of +0.072 from spin–orbit coupling in second variation with smearing, +0.014 from removing the smearing and −0.008 from the dipolar fields between the atoms (without a sample's shape). Half the change in each element's spin–orbit energy is V −0.025, Rh +0.093, Al +0.000. That splits what two elements cause together equally between them, and would add up to the first part if second order were exact.", "Orbital moments are means over a site's atoms, projected on orthogonalised (Löwdin) atomic orbitals, in second variation, and positive where parallel to the atom's spin.", "The dipolar part is summed over the spin density of the run without spin–orbit coupling. It leaves out each atom's field on itself, taking an atom to be all the points that lie nearest to it.", "In its projected form, r²SCAN sees the spin density only along the direction that is being tested, so a tilt of the spins away from that direction has no exchange field.", "The finest k-mesh has 1,296 points. The directions' energies are summed on it by tetrahedra, which have no smearing but converge more slowly with the k-mesh. The density, the spin and orbital moments and the elements' shares have a Gaussian smearing of 0.1 eV. The PAW data and the cutoff, of 495 eV, are the defaults of the DFT code.", "The remaining notes are on the crystal's structure and ground state.", "In its magnetic order, a distortion shifts atoms by up to 0.04 Å, which is averaged out in the structure that is given."]}, "run_times": {"this_property": ["r²SCAN single point (24 atoms, 162 k-points, spin-polarised): 29 s on 8 vCPUs (Intel Xeon).", "NumPy and SciPy, dipolar sum over the spin density: 7 s on 8 vCPUs (Intel Xeon).", "r²SCAN single point with force-theorem magnetic anisotropy, continued from the converged state (24 atoms, 162 k-points, 1,296-point k-mesh for the non-self-consistent bands, spin-polarised): 8.9 min on 8 vCPUs (Intel Xeon).", "Together these used 76 vCPU-minutes."]}}